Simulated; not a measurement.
{"formula": "YbNi2B2C", "space_group": "I4/mmm", "property": "relaxed structure and formation energy", "method": {"name": "r²SCAN", "program": "our DFT code", "known_error": "On alloys and other crystals with few anions or none in our tests, it missed measured formation enthalpies by 0.05 eV per atom and volumes by 1.5% on average."}, "notes": ["A learned potential took the relaxation's first steps, and DFT finished it. No distortion of lower symmetry was looked for, except any that an order of spins or orbitals brings, so the crystal may be unstable against one.", "The values with spin–orbit coupling rest on a further run, with no atom moved. All the others leave it out. In our tests on six compounds, our DFT code and VASP differed by 0.01 eV per atom on average in the coupling's effect on the formation energy.", "The hull is built from a list of measured and predicted phases of these elements, in the same method. Most of those were relaxed by a learned potential and then loosely by DFT, which in a few left the potential's cell as it was.", "In our tests the cohesive energies of 22 transition metals missed by 0.4 eV per atom on average, and a compound carries its elements' errors in proportion.", "The states at the Fermi level are averaged over about 0.1 eV.", "Our list of phases has no other structure of this formula, so none was compared.", "r²SCAN binds trivalent Yb too weakly, by about 0.6 eV for each Yb atom beyond its usual error, and divalent YbCl₂ by 0.4, in our tests against measurement. It also puts Yb's filled 4f levels too high, which narrows the gap of a compound of divalent Yb or closes it."], "caution": "Some of these results are doubtful; see the notes after them.", "values": {"formation_energy_eV_per_atom": -0.509, "energy_above_hull_meV_per_atom": 0, "cohesive_energy_eV_per_atom": 5.73, "band_gap_eV": 0.0, "states_at_fermi_level_per_eV_per_atom": 0.45, "unenhanced_sommerfeld_coefficient_mJ_per_K2_per_mol_of_atoms": 1.07, "density_g_per_cm3": 8.5, "volume_Å3_per_atom": 10.55, "magnetic_order": "none", "formation_energy_with_spin_orbit_eV_per_atom": -0.522, "band_gap_with_spin_orbit_eV": 0.0, "states_at_fermi_level_with_spin_orbit_per_eV_per_atom": 0.76, "dimensions_of_bonding": 3, "is_polar": false, "nearest_neighbours_Å": {"B–C": 1.48, "Ni–B": 2.07, "Yb–C": 2.47}, "neighbours": {"Yb": "4 C at 2.47 Å, 8 B at 2.88 Å, 8 Ni at 3.12 Å and 4 Yb at 3.50 Å", "Ni": "4 B at 2.07 Å, 4 Ni at 2.47 Å and 4 Yb at 3.12 Å [NiB₄ tetrahedron, angles 107 to 115°]", "B": "1 C at 1.48 Å and 4 Ni at 2.07 Å", "C": "2 B at 1.48 Å (180° apart) and 4 Yb at 2.47 Å"}, "lowest_mixture_of_other_formulas": [{"formula": "YbNi2B2", "space_group": "C2/c", "share_of_atoms": 0.347, "formation_energy_eV_per_atom": -0.527, "structure_is_by_analogy": true}, {"formula": "YbB2C2", "space_group": "I4/mcm", "share_of_atoms": 0.278, "formation_energy_eV_per_atom": -0.511, "structure_is_by_analogy": true}, {"formula": "YbNi12B6", "space_group": "R-3m", "share_of_atoms": 0.264, "formation_energy_eV_per_atom": -0.377, "structure_is_by_analogy": true}, {"formula": "YbNiC2", "space_group": "Amm2", "share_of_atoms": 0.111, "formation_energy_eV_per_atom": -0.362, "structure_is_from": "the Materials Project"}], "energy_above_that_mixture_meV_per_atom": -45}, "measured": ["Measurements find no magnetic order, down to 0.023 K (quoted by Boothroyd et al., arXiv:cond-mat/0211277, 2002).", "The measured Sommerfeld coefficient is about 530 mJ/K² per mole of formula units, in a heavy-fermion state, from the specific heat, on a single crystal (quoted by Belevtsev et al., arXiv:cond-mat/0301207, 2003).", "Measured: Sommerfeld coefficient 33.3 mJ/(K²·mol of atoms) (approximate, heavy fermion, before low-temperature upturn, heat capacity).", "Measured: Sommerfeld coefficient 88.3 mJ/(K² mol of atoms) (roughly, in a heavy-fermion state, from the specific heat, on a single crystal).", "Measured: Sommerfeld coefficient 88.3 mJ/(K²·mol of atoms) (heavy fermion, below 1 K)."], "structure": {"cell": {"a": 3.496, "c": 10.352}, "sites": [["Yb", "2a", 0, 0, 0], ["Ni", "4d", 0, 0.5, 0.25], ["B", "4e", 0, 0, 0.357], ["C", "2b", 0, 0, 0.5]], "relaxed_in": "r²SCAN", "before_relaxation": {"source": "a calculated one from the Materials Project", "space_group": "I4/mmm", "cell": {"a": 3.585, "c": 10.018}, "sites": [["Yb", "2a", 0, 0, 0], ["Ni", "4d", 0, 0.5, 0.25], ["B", "4e", 0, 0, 0.354], ["C", "2b", 0, 0, 0.5]]}}, "notes_on_the_results": {"notes": ["Through its 4 C, Yb shares edges with 4 Yb, and corners with 4 Yb (Yb–C–Yb 180°). That count leaves out Ni and B.", "The formation energy is relative to fcc Yb, ferromagnetic fcc Ni, α-rhombohedral B and graphite.", "The relaxed crystal is itself among the listed phases, one from the Materials Project, and the Materials Project or the COD lists a sample in its space group.", "No lower state came from starting with parallel or opposed spins. The first, coarse run had moments, which died in the relaxation.", "Spin–orbit coupling's change in the states at the Fermi level is so large that it may come from a sharp peak in the density of states, and is then unreliable."]}, "run_times": {"relaxation_and_ground_state": ["Our DFT code, r²SCAN single point, 9 runs: from 6 s (6 atoms, 576 k-points, light settings) to 98 s (12 atoms, 256 k-points, spin-polarised, light settings) on 4 vCPUs (AMD EPYC), summing to 5.4 min.", "Our DFT code, r²SCAN single point (12 atoms, 288 k-points, spin-polarised, light settings): 36 s on 16 vCPUs (AMD EPYC).", "Our DFT code, r²SCAN relaxation, 2 runs (6 atoms, 576 k-points, spin-polarised, 7 steps): 3.3 to 3.7 min each on 4 vCPUs (AMD EPYC).", "Our DFT code, r²SCAN single point with band energies (6 atoms, 800 k-points, bands at 278 k-points): 20 s on 4 vCPUs (AMD EPYC).", "Our DFT code, r²SCAN single point with density of states (6 atoms, 432 k-points, 3,456-point k-mesh for the density of states): 17 s on 4 vCPUs (AMD EPYC).", "Our DFT code, r²SCAN+SOC single point with density of states (6 atoms, 432 k-points, 3,456-point k-mesh for the density of states): 35 s on 16 vCPUs (AMD EPYC).", "Together these used 71 vCPU-minutes."]}}